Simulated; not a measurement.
{"formula": "CdZn4Te4S", "space_group": "Imm2", "property": "point defect", "of": {"defect": "Cd on Zn's site", "site": ["Zn", "4d", 0, 0.2031, 0.0543]}, "method": {"name": "r²SCAN+rVV10 supercell at one k-point, searched from several starting structures in PBEsol, corrected for its size, and set against HSE06's band edges", "program": "VASP 6.6.1, with our DFT code for the band edges and the permittivity, and pydefect 0.10.1 for the correction", "known_error": "This sort of defect wasn't checked systematically, but donors' levels deeper than 0.1 eV were 0.4 eV from measured ones on average, and anion vacancies' 0.6 eV; formation energies were 0.5 eV off for Schottky and Frenkel pairs, nearly all in halides, and a like calculation of neutral oxygen vacancies was 0.8 eV off."}, "notes": ["Charges from +2 to −2 were calculated, in a supercell of 50 atoms whose images lie 10.5 Å apart. There, at one mean-value k-point, away from Γ, VASP relaxed 18 defect structures with PBEsol, and then, with r²SCAN+rVV10, the best at each charge that the defect held. A relaxation stops, often at its first step in the second functional, once it is predicted to gain under 4 meV more in the first or 8 meV in the second, and that gain is counted. One that runs out of steps may have up to 50 meV left. The size correction (after Kumagai and Oba) uses a static permittivity of 10.2 to 10.3 by axis. Of two sites it is on the one that is lowest at a charge of 0, by 0.04 eV in PBEsol. Its other charges were started only there, and on another site its levels may differ.", "An electron that might trap itself beside it wasn't sought. Only the nearest neighbours are listed, so longer bonds may be left out.", "The remaining notes are on the crystal's structure and ground state.", "The gap in r²SCAN+rVV10 is typically 20 to 30% too narrow, by our tests.", "With spin–orbit coupling a gap in r²SCAN+rVV10 is usually too narrow, so it needn't be nearer the real one than the gap without."], "caution": "Some of these results are doubtful; see the notes after them.", "structure": {"cell": {"a": 4.276, "b": 21.19, "c": 6.039}, "sites": [["Cd", "2a", 0, 0, 0], ["Zn", "4d", 0, 0.2031, 0.0543], ["Zn", "4d", 0, 0.4078, 0.0528], ["Te", "4d", 0, 0.1009, 0.3018], ["Te", "4d", 0, 0.3045, 0.3023], ["S", "2b", 0, 0.5, 0.2638]], "relaxed_in": "r²SCAN+rVV10", "starting_structure": "a calculated one, made by putting other elements into a structure from the Materials Project or the Crystallography Open Database and relaxing it with the learned potential PET-OMat"}, "values": {"host_band_gap_eV": 2.01, "stable_charges": [0], "transition_levels": [], "formation_energy_with_fermi_level_at_valence_band_top_eV": {"0": 0.13}, "formation_energy_with_fermi_level_in_mid_gap_eV": 0.13, "growth_for_these_energies": {"favours_the_defect": "most", "chemical_potentials_from_elements_at_0_K_eV": {"Cd": 0.0, "Zn": -0.04}, "in_equilibrium_with": ["the phases into which the crystal would decompose, in its place", "solid CdTe from the Materials Project", "solid ZnTe from the Materials Project"]}}, "ground_state": {"method": "r²SCAN+rVV10", "program": "our DFT code", "energy_above_hull_meV_per_atom": 28, "magnetic_order": "none"}, "notes_on_the_results": {"notes": ["Aligned by the mean electrostatic potential, HSE06's valence-band top lies 0.26 eV below r²SCAN+rVV10's, and its conduction-band bottom 0.22 eV above r²SCAN+rVV10's, whose gap is 1.53 eV with the supercell's settings. These values leave out spin–orbit coupling, which narrows the ground state's gap by 0.20 eV. Unless it is said below, a deep level stays put while those edges move, so its depth changes by that edge's shift.", "The defect is neutral at every Fermi level, with no level in the gap.", "At a charge of 0, it has 4 Te at 2.77 Å, where Zn had 4 Te at 2.63 Å.", "These energies put the crystal 28 meV per atom above its competing phases of other formulas, which is within the functional's error, so it is taken as level with them, which narrows the chemical potentials' range or fixes them.", "With the Fermi level at the valence-band top, the formation energy is 2.88 eV at a charge of +2. By these runs that charge is never stable, and in a larger cell the defect may not keep it."]}, "run_times": {"this_property": ["Our DFT code, r²SCAN single point (10 atoms, 36 k-points): 5 s on 4 vCPUs (AMD EPYC 9R45).", "Our DFT code, r²SCAN single point (10 atoms, 200 k-points): 8 s on 16 vCPUs (Intel Xeon).", "Our DFT code, r²SCAN single point with band energies, 3 runs (10 atoms): from 15 s (36 k-points, bands at 4 k-points) to 32 s (36 k-points, bands at 60 k-points) on 4 vCPUs (Intel Xeon), summing to 68 s.", "Our DFT code, HSE06 single point with band energies (10 atoms, 48 k-points, bands at 1 k-point): 57 s on 16 vCPUs (AMD EPYC).", "Our DFT code, r²SCAN DFPT Γ-point phonons, permittivity and Born charges with their ground state (10 atoms, 64 k-points, 432-point k-mesh for the density and further k-points of its own for the field's response): 7 s on one H100 GPU.", "pydefect, finite-size charge corrections, 14 runs: 2 to 3 s each on 4 vCPUs, summing to 39 s.", "Its runs, timed or not, include those on the perfect crystal, and any on an element, but not those behind its hull of competing phases."]}}